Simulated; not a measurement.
{"reaction": "[MoOF₃(H₂O)₂] + HF ⇌ [MoOF₃(HF)(H₂O)] + H₂O", "what": "Exchange of hydroxide, oxide or water for HF, to give Mo(V) with 4 × fluoride, at a net charge of 0", "ligand": {"name": "fluoride", "as_a_neutral_molecule": "HF", "SMILES_without_its_movable_protons,_and_with_its_donors_numbered": "[F-:1]"}, "about": "An equilibrium in water at 25 °C and infinite dilution, of the sort that decides what wet etches, cleans and polishes dissolve and keep in solution. A complex here has one central atom, and is given in its lowest form found, with whatever number of bound waters that has. Ions and ligands are crossed to fill series, so many of these species would really precipitate, polymerise or react further, or form too slowly to be seen, and none of that is considered.", "series": ["Exchange of hydroxide, oxide or water for HF, to give M(V) with 4 × fluoride, at a net charge of 0", "Exchange of hydroxide, oxide or water for L, with a charge of 0, to give Mo(V) with 4 × L, at a net charge of 0", "Exchange of hydroxide, oxide or water for HF, to give Mo(V) with n × fluoride, at a net charge of 0", "Exchange of hydroxide, oxide or water for HF, to give Mo(V) with 4 × fluoride, at a net charge of q"], "method": {"solvent": "There are two models of the water, both inside a continuum. The fuller one gives each solute 12 explicit outer waters, beyond any that are bound to its centre. The other has no outer waters. The continuum has no hydrogen bonds, and hydrates small or highly charged ions too weakly, so without outer waters a reaction that neutralises charge is often too favourable by many powers of ten.", "structures": "The learned potential OrbMol-v2, with a cheap continuum and corrections from DFT, searched the number of bound waters, the donors, the protons' places, the shape and the conformation. The lowest forms were then relaxed in B3LYP-D4 by PySCF, in C-PCM water with SMD's radii, with def2-SVP on H to F, def2-TZVP on heavier atoms (less the main groups' f functions), and diffuse functions on N, chalcogens and halogens. They were ranked by their free energy in ωB97M-V, the main method, less 8 kJ/mol for each bound water, which is our estimate of its gain from outer waters. The lowest was given outer waters, as were any close second and any likely form with one or two more bound waters, which may last only among outer ones. The lowest of those was then taken, by that method and the potential's vibrations, or by DFT's own where those were in doubt. It's used in every method. The model with no outer waters uses the form from which that cluster was begun, which needn't be its own lowest. Except under its clusters, a species is described below as it is with no outer waters.", "outer_waters": "The learned potential searched about 250 arrangements of the outer waters on that form, and B3LYP-D4 relaxed the whole of the likeliest cluster in which the solute keeps its protons and ligands. Its vibrations are from one-sided differences of DFT's forces, less the potential's estimate of their anharmonic error. A solute X has the chemical potential of X(H₂O)₁₂, less that of (H₂O)₁₂ at a twelfth of the liquid's concentration. One minimum so stands for the liquid's many arrangements. Bound waters may come off as it relaxes, which leaves more than 12 outer ones, and those further ones are subtracted at water's own chemical potential. The solute's conformation isn't searched again among the waters, so it may keep an inner hydrogen bond that they would really open. A free ligand, or an ion with only water's ligands, usually has the mean of two or three independent searches. Any CCSD(T) value with outer waters is ωB97M-V's, plus what CCSD(T) changes in the reaction without them, in which each proton is for this counted as H₃O⁺ less H₂O. There is none if a species has another form among the waters.", "free_energies": "All methods share the terms for nuclear motion: a rigid rotor with B3LYP-D4's unscaled harmonic vibrations, from differences of its forces, with Grimme's free-rotor entropy for modes under about 100 cm⁻¹. Small imaginary wavenumbers, which waters' nearly free turns often give, count as real. The terms include the spin's multiplicity and the symmetry number, which for a complex and its clusters is that of its donors on the nearest ideal polyhedron, halved if it's chiral and its ligand isn't. A linear complex has the whole molecule's, if that is larger. Other forms, conformers and orbital degeneracy aren't counted. Solutes are at 1 mol/L, and water is the pure liquid.", "stand_ins": "So it searched again, with a closed-shell element standing in for the centre, for the outer waters of [MoOF₃(H₂O)₂], and for the outer waters of [MoOF₃(HF)(H₂O)]. DFT relaxed both results with the real element, and the second was taken if it was clearly lower or a new form.", "energies": "Final energies are single points by PySCF, in the def2-TZVPD basis with density fitting, in SMD's continuum of water at 25 °C, with SMD18's radii for Br and I and at least 2 Å for each metal. Elements past Kr have def2's scalar-relativistic core potentials, and there is no other relativity, no spin–orbit coupling and no counterpoise correction. The second continuum is C-PCM, with 1.2 times the van der Waals radii (1.32 Å for H, and at least 2.4 Å for metals) and no surface tensions. The values in a vacuum are on the same structures. There most ions with two or more negative charges don't bind their last electrons, which only the basis holds in. Open shells are unrestricted. Several fillings of the centre's open shell were tried where its levels lie close.", "water": "With outer waters, a water molecule's chemical potential is the step from (H₂O)₁₂ to (H₂O)₁₃, by the means of about 16 searches of each. Without them, it's that of one molecule in the continuum, at 55.34 mol/L.", "properties": "Charges, spins and Wiberg's bond orders are of ωB97M-V's orbitals in SMD, in intrinsic atomic orbitals that are built on the free atoms' Hartree–Fock orbitals. The frontier levels are that calculation's too, where the lowest empty one is often a diffuse state, and the dipole is about the centre of mass.", "tests": "Of 464 species that were searched again with twice the starts, 13 came out over 14 kJ/mol lower with outer waters, which is 2.5 powers of ten in a constant, and 13 as much higher. The largest fall was 25 kJ/mol. Of 925 searches of outer waters on ions that had several, 1 ended over 25 kJ/mol above their middle one, or the lower of two. Such a stray is left out, but wouldn't be noticed in a complex with a ligand, which nearly always has only one. In 189 reactions with no outer waters, ωB97M-V/def2-QZVPPD was 2.9 kJ/mol from the main method on average (4.2% of their free energies' mean size). In 189 reactions with no outer waters, ωB97M-V by Psi4 was 0.9 kJ/mol from the main method on average (1.3% of their free energies' mean size).", "runs": "The runs below include those on rival forms, whose warnings needn't apply to the forms that are used."}, "no_value_with_outer_waters": "No cluster of [MoOF₃(HF)(H₂O)] lasted in DFT: in 5 attempts, a hydroxide or hydronium ion split off.", "results": [{"model": "with no outer waters", "equation": "[MoOF₃(H₂O)₂] + HF ⇌ [MoOF₃(HF)(H₂O)] + H₂O", "known_error": "We found too few measured constants of this sort to check it. As a rough guide, this is the check of our binding constants. Against 553 binding constants that were measured, or follow from measured constants, ωB97M-V's values with no outer waters were 9.3 powers of ten off on average (185% of their mean size), with a mean error of +9.3.", "log₁₀ K of exchange": {"ωB97M-V": -5.0, "PBE0-D3(BJ)": -4.8, "r²SCAN-D4": -4.7, "LC-ωPBE-D3(BJ)": -5.1}, "agreement": "The 4 methods agree in sign, and span 0.4, or 8% of ωB97M-V's value. They share the structures and the model of the water, whose errors aren't in that spread.", "in_another_continuum": {"ωB97M-V in C-PCM": -6.0}}], "free_energy's_parts_kJ_per_mol": {"ωB97M-V energy in a vacuum": 9.6, "ωB97M-V SMD solvation": 15.9, "B3LYP-D4 nuclear motion, with spin and symmetry": 2.8, "total with no outer waters": 28.3}, "species": [{"species": "[MoOF₃(H₂O)₂]", "spin": "doublet", "spins_tried": ["doublet"], "ωB97M-V_⟨S²⟩": 0.756, "coordination_number": 6, "shape": "distorted octahedral", "opposite_each_other": ["F and F", "F and H₂O", "H₂O and O"], "bonds_to_the_centre": [{"donor": "F", "B3LYP-D4_lengths_Å": [1.921, 1.935, 1.936], "ωB97M-V_bond_orders": [0.61, 0.58, 0.58]}, {"donor": "O", "B3LYP-D4_lengths_Å": [1.667], "ωB97M-V_bond_orders": [1.99]}, {"donor": "H₂O", "B3LYP-D4_lengths_Å": [2.148, 2.361], "ωB97M-V_bond_orders": [0.33, 0.18]}], "ωB97M-V_charges_e": {"Mo": 1.93, "F, on average": -0.59, "O": -0.5, "H₂O, on average": 0.17}, "ωB97M-V_spin_on_the_centre": 0.95, "most_positive_proton": {"on": "O", "ωB97M-V_charge_e": 0.452, "B3LYP-D4_bond_length_Å": 0.974}, "ωB97M-V_levels_eV": {"highest filled": -9.216, "lowest empty": -0.089}, "ωB97M-V_dipole_D": 12.85, "ωB97M-V_SMD_solvation_energy_kJ_per_mol": -144.0, "B3LYP-D4_zero_point_energy_kJ_per_mol": 152.6, "symmetry_number": 1, "searched": {"relaxations by the learned potential": 176, "constitutions ranked by DFT": 6, "forms that DFT began to relax": 9}, "other_forms": [{"form": "[MoOF₃(H₂O)]", "spin": "doublet", "shape": "square pyramidal", "donors": {"F": 3, "H₂O": 1, "O": 1}, "free_energy_above_it_with_no_outer_waters_kJ_per_mol": {"ωB97M-V": 12.1, "PBE0-D3(BJ)": 6.1, "r²SCAN-D4": 12.8, "LC-ωPBE-D3(BJ)": 8.2}}], "its_clusters_with_outer_waters": [{"hydrogen_bonds_given_to_the_outer_waters": 4, "hydrogen_bonds_taken_from_them": 4, "ωB97M-V_charge_on_them_e": 0.24, "B3LYP-D4_bonds_to_the_centre_Å": {"F": [1.932, 1.955, 1.957], "O": [1.678], "H₂O": [2.074, 2.298]}, "ωB97M-V_chemical_potential_less_that_with_no_outer_waters_kJ_per_mol": -22.6}]}, {"species": "HF", "spin": "singlet", "most_positive_proton": {"on": "F", "ωB97M-V_charge_e": 0.511, "B3LYP-D4_bond_length_Å": 0.936}, "ωB97M-V_most_negative_donor's_charge_e": -0.51, "ωB97M-V_levels_eV": {"highest filled": -14.327, "lowest empty": 2.126}, "ωB97M-V_dipole_D": 2.17, "ωB97M-V_SMD_solvation_energy_kJ_per_mol": -17.9, "B3LYP-D4_zero_point_energy_kJ_per_mol": 23.4, "symmetry_number": 1, "searched": {"relaxations by the learned potential": 88, "constitutions ranked by DFT": 1, "forms that DFT began to relax": 1}, "its_clusters_with_outer_waters": [{"hydrogen_bonds_given_to_the_outer_waters": 1, "hydrogen_bonds_taken_from_them": 2, "ωB97M-V_charge_on_them_e": 0.17, "ωB97M-V_chemical_potential_less_that_with_no_outer_waters_kJ_per_mol": -12.1}, {"hydrogen_bonds_given_to_the_outer_waters": 1, "hydrogen_bonds_taken_from_them": 1, "ωB97M-V_charge_on_them_e": 0.16, "ωB97M-V_chemical_potential_less_that_with_no_outer_waters_kJ_per_mol": -9.1}, {"hydrogen_bonds_given_to_the_outer_waters": 1, "hydrogen_bonds_taken_from_them": 2, "ωB97M-V_charge_on_them_e": 0.17, "ωB97M-V_chemical_potential_less_that_with_no_outer_waters_kJ_per_mol": -8.6}]}, {"species": "[MoOF₃(HF)(H₂O)]", "spin": "doublet", "spins_tried": ["doublet"], "ωB97M-V_⟨S²⟩": 0.755, "coordination_number": 6, "shape": "distorted octahedral", "opposite_each_other": ["F and H₂O", "HF and O"], "bonds_to_the_centre": [{"donor": "F", "B3LYP-D4_lengths_Å": [1.915, 1.921, 1.924], "ωB97M-V_bond_orders": [0.62, 0.6, 0.6]}, {"donor": "HF", "B3LYP-D4_lengths_Å": [2.648], "ωB97M-V_bond_orders": [0.07]}, {"donor": "O", "B3LYP-D4_lengths_Å": [1.659], "ωB97M-V_bond_orders": [2.0]}, {"donor": "H₂O", "B3LYP-D4_lengths_Å": [2.106], "ωB97M-V_bond_orders": [0.36]}], "ωB97M-V_charges_e": {"Mo": 1.94, "F, on average": -0.58, "HF": 0.04, "H₂O": 0.24, "O": -0.49}, "ωB97M-V_spin_on_the_centre": 0.94, "most_positive_proton": {"on": "F", "ωB97M-V_charge_e": 0.516, "B3LYP-D4_bond_length_Å": 0.94}, "ωB97M-V_levels_eV": {"highest filled": -9.371, "lowest empty": -0.201}, "ωB97M-V_dipole_D": 10.29, "ωB97M-V_SMD_solvation_energy_kJ_per_mol": -115.2, "B3LYP-D4_zero_point_energy_kJ_per_mol": 117.5, "symmetry_number": 1, "searched": {"relaxations by the learned potential": 176, "constitutions ranked by DFT": 7, "forms that DFT began to relax": 9}, "B3LYP-D4_harmonic_wavenumbers_cm⁻¹": "84 105 110 118 130 176 188 212 216 242 260 264 275 430 438 553 580 602 694 1045 1574 3703 3780 3858", "B3LYP-D4_atoms_Å": "Mo 0.000 0.000 0.000; F -0.300 1.656 -0.913; F 1.424 0.872 0.949; F -1.902 -0.288 -0.060; F -1.079 1.520 1.880; O -0.062 -1.289 1.664; O 0.690 -0.974 -1.151; H -2.016 1.477 1.931; H 0.547 -1.190 2.418; H -0.895 -1.675 1.991"}], "run_times": ["a search by a learned potential (OrbMol-v2, with a cheap continuum), with single points and forces by B3LYP-D4 in C-PCM water in PySCF, 2 runs (13 to 14 atoms): 147 to 171 s each on 8 vCPUs (AMD EPYC, Intel Xeon).", "relaxation of the likeliest forms by B3LYP-D4 in C-PCM water, in PySCF, 2 runs (11 to 13 atoms): 284 to 543 s each on 8 vCPUs (AMD EPYC).", "a search by a learned potential (OrbMol-v2, with a cheap continuum), with single points by B3LYP-D4 in C-PCM water in PySCF, 2 runs (2 to 3 atoms): 18 to 21 s each on 8 vCPUs (AMD EPYC).", "relaxation of the likeliest forms by B3LYP-D4 in C-PCM water, in PySCF, 2 runs (2 to 3 atoms): 16 to 17 s each on 4 vCPUs (AMD EPYC).", "vibrations by B3LYP-D4 in C-PCM water, in PySCF, 3 runs (2 to 8 atoms): 5 to 160 s each on 4 vCPUs (AMD EPYC).", "def2-TZVPD single points in PySCF, in four functionals in SMD water, and in ωB97M-V also in C-PCM and a vacuum, 9 runs (2 to 11 atoms): 9 to 350 s each on 4 vCPUs (AMD EPYC).", "vibrations by B3LYP-D4 in C-PCM water, in PySCF, 2 runs (10 to 11 atoms): 107 to 136 s each on 16 vCPUs (AMD EPYC, Intel Xeon).", "a search of outer waters by a learned potential (OrbMol-v2, with a cheap continuum), 5 runs (38 to 47 atoms): 374 to 795 s each on 32 vCPUs (AMD EPYC, Intel Xeon).", "relaxation with outer waters by B3LYP-D4 in C-PCM water, in PySCF, 7 runs (38 to 47 atoms): 313 to 1,424 s each on 16 vCPUs (AMD EPYC, Intel Xeon).", "a search of outer waters by a learned potential (OrbMol-v2, with a cheap continuum), with a closed-shell stand-in for the centre, 2 runs (46 to 47 atoms): 1,109 to 1,234 s each on 32 vCPUs (AMD EPYC).", "vibrations with outer waters by B3LYP-D4 in C-PCM water, in PySCF, 5 runs (38 to 47 atoms): 856 to 1,711 s each on 32 vCPUs (AMD EPYC).", "def2-TZVPD single points in PySCF, in three functionals in SMD water (47 atoms): 1,291 s on 16 vCPUs (Intel Xeon).", "def2-TZVPD single points in PySCF, in three functionals in SMD water, 3 runs (38 atoms): 551 to 857 s each on 8 vCPUs (AMD EPYC, Intel Xeon)."]}